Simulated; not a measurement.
{"formula": "ScSe2", "space_group": "C2/m", "property": "spin–orbit splittings at the band edges", "method": {"name": "r²SCAN with spin–orbit coupling", "program": "dft", "known_error": "In our tests on 11 semiconductors with no atom heavier than tellurium, r²SCAN's split-off energies were typically 5% under the measured ones (in Carrier and Wei, arXiv:cond-mat/0403409), while its gaps are usually too narrow, and its spin splittings have had only one test against measurement (Sakano et al., arXiv:1205.3005)."}, "notes": ["The bands, and so the gap, were made self-consistent with spin–orbit coupling, with no atom moved.", "The crystal has an inversion, which with time reversal keeps every level twofold, so no band's spins are split.", "Coordinates of k are in the reciprocal axes of the conventional cell.", "The remaining notes are on the crystal's structure and ground state.", "The gap in r²SCAN is typically 20 to 30% too narrow, by our tests."], "structure": {"cell": {"a": 9.176, "b": 4.151, "c": 7.324, "beta": 95.02}, "sites": [["Sc", "4i", 0.1823, 0, 0.2171], ["Se", "4i", 0.1299, 0, 0.8503], ["Se", "4i", 0.3815, 0, 0.548]], "relaxed_in": "r²SCAN", "starting_structure": "a calculated one from the Alexandria database"}, "values": {"r²SCAN_gap_without_the_coupling_eV": 1.38, "r²SCAN_gap_with_the_coupling_eV": 1.35, "valence_top_at": "near k = (0.93, 0.01, 0.37)", "conduction_bottom_at": "near k = (0.94, 0, 0.17)", "valence_spin_splitting_meV": 0, "valence_spin_splitting_coefficient_α_eV_Å": 0, "conduction_spin_splitting_meV": 0, "conduction_spin_splitting_coefficient_α_eV_Å": 0}, "ground_state": {"method": "r²SCAN", "program": "dft", "energy_above_hull_meV_per_atom": 98, "magnetic_order": "none"}, "notes_on_the_results": {"notes": ["Without the coupling, neither edge is a threefold level that lies clear of the other bands, so no split-off energy is given.", "The remaining notes are on the crystal's structure and ground state.", "Another structure of this formula, one from Alexandria in space group C2/m too but with its atoms arranged differently, lies 40 meV per atom below the crystal."]}, "run_times": {"this_property": ["r²SCAN+SOC single point with band energies (6 atoms, 72 k-points, with a search for the band edges over many further k-points): 19 s on 16 vCPUs (AMD EPYC)."]}}